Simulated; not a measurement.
{"formula": "SrPTe3", "space_group": "P2_1/c", "property": "point defect", "of": {"defect": "S on P's site"}, "method": {"name": "HSE06 supercell at one k-point, with the atoms held where r²SCAN+rVV10 left them after a search in PBEsol, and corrected for its size", "program": "VASP 6.6.1, with our DFT code for the band gap and the permittivities, and pydefect 0.10.1 for the correction"}, "notes": ["Charges from +1 to −3 were calculated, in a supercell of 60 atoms whose images lie 11.2 Å apart. There, at one mean-value k-point, away from Γ, VASP relaxed 21 defect structures with PBEsol, and then, with r²SCAN+rVV10, the best at each charge that the defect held. A relaxation stops, often at its first step in the second functional, once it is predicted to gain under 4 meV more in the first or 8 meV in the second, and that gain is counted. One that runs out of steps may have up to 50 meV left. The size correction (after Kumagai and Oba) uses a static permittivity of 11.3 to 13.6 by axis.", "Only the nearest neighbours are listed, so longer bonds may be left out.", "The remaining notes are on the crystal's structure and ground state.", "The gap in r²SCAN+rVV10 is typically 20 to 30% too narrow, by our tests."], "caution": "Some of these results are doubtful; see the notes after them.", "structure": {"cell": {"a": 7.653, "b": 8.181, "c": 12.729, "beta": 124.59}, "sites": [["Sr", "4e", 0.2223, 0.1022, 0.2546], ["P", "4e", 0.1124, 0.6027, 0.0591], ["Te", "4e", 0.1226, 0.1913, 0.9482], ["Te", "4e", 0.2696, 0.715, 0.9503], ["Te", "4e", 0.3774, 0.0102, 0.7705]], "relaxed_in": "r²SCAN+rVV10", "starting_structure": "a calculated one from the Alexandria database"}, "values": {"host_band_gap_eV": 1.85, "stable_charges": [1, -1, -2, -3], "transition_levels": [{"charges": "+1/-1", "above_valence_band_eV": 1.23, "below_conduction_band_eV": 0.62}, {"charges": "-1/-2", "above_valence_band_eV": 1.7, "below_conduction_band_eV": 0.15}, {"charges": "-2/-3", "above_valence_band_eV": 1.71, "below_conduction_band_eV": 0.14}]}, "ground_state": {"method": "r²SCAN+rVV10", "program": "our DFT code", "energy_above_hull_meV_per_atom": 32, "magnetic_order": "none"}, "notes_on_the_results": {"notes": ["VASP then ran HSE06 on five of the defect's structures and on the perfect cell, with the atoms held. Those are the states that were stable in r²SCAN or might become so, and the hybrid hasn't tested any other charge. The valence-band top is the perfect cell's highest level, moved by r²SCAN's step from its k-point to the true top, and the gap of 1.9 eV is HSE06's by our DFT code. These values leave out spin–orbit coupling, which narrows the ground state's gap by 0.06 eV.", "As the Fermi level rises through the gap, the defect's charge goes from +1 to −1, then −2, then −3. (+1/−1) lies 1.23 eV above the valence-band top and 0.62 eV below the conduction-band bottom. It takes more than one electron at once (negative U), and there the charge 0 lies 0.32 eV higher. (−1/−2) lies 1.70 eV above the valence-band top and 0.15 eV below the conduction-band bottom. (−2/−3) lies 1.71 eV above the valence-band top and 0.14 eV below the conduction-band bottom.", "Counting from the valence-band top, the study from r²SCAN+rVV10's energies, in the same gap, has (+1/−1) at 1.13 eV; (−1/−2) at 1.59 eV; (−2/−3) at 1.78 eV.", "At a charge of +1, it has 1 P at 2.18 Å and 1 Te at 2.45 Å, where P had 1 P at 2.26 Å and 3 Te at 2.43 to 2.47 Å (of which 2 Te are now 2.75 to 3.22 Å away), and one Te atom has moved 0.8 Å away from the defect's site. At a charge of −1, it has 3 Te at 2.46 to 2.70 Å, where P had 1 P at 2.26 Å and 3 Te at 2.43 to 2.47 Å (of which 1 P is now 3.51 Å away), and lies 1.4 Å off the site. At a charge of −2, with one unpaired electron and 67% of the atoms' spin on three Te, it has 3 Te at 2.52 to 2.66 Å, where P had 1 P at 2.26 Å and 3 Te at 2.43 to 2.47 Å (of which 1 P is now 3.36 Å away), and lies 1.3 Å off the site. At a charge of −3, it has 2 Te at 2.49 Å and 1 P at 2.68 Å, where P had 1 P at 2.26 Å and 3 Te at 2.43 to 2.47 Å (of which 1 Te is now 3.46 Å away), and lies 1.2 Å off the site, and 2 Te atoms have moved 0.8 to 0.9 Å off their sites.", "That near the conduction-band bottom, and at so high a charge, (−1/−2) and (−2/−3) may not lie in the gap at all, given the error of the correction for the cell's size.", "The charge −2 is stable by only 0.01 eV, which is within this method's error, so it may not be stable at all."], "on_the_method": {"known_error": "Twenty donors' levels were 0.13 eV from measured ones on average, but the eight deeper than 0.1 eV were 0.3 off and the worst 1.2."}}, "run_times": {"this_property": ["Our DFT code, r²SCAN single point (20 atoms, 18 k-points): 14 s on 4 vCPUs (Intel Xeon).", "Our DFT code, r²SCAN single point (20 atoms, 60 k-points): 16 s on 16 vCPUs (AMD EPYC).", "Our DFT code, r²SCAN single point with band energies, 4 runs (20 atoms): from 18 s (36 k-points, bands at 4 k-points) to 29 s (18 k-points, bands at 70 k-points) on 16 vCPUs, summing to 96 s.", "Our DFT code, r²SCAN single point with band energies (20 atoms, 18 k-points, bands at 8 k-points): 21 s on 4 vCPUs (Intel Xeon).", "Our DFT code, HSE06 single point with band energies (20 atoms, 24 k-points, bands at 6 k-points): 9.5 min on 32 vCPUs (Intel Xeon).", "Our DFT code, r²SCAN DFPT Γ-point phonons, permittivity and Born charges with their ground state (20 atoms, 24 k-points, further k-points of its own for the field's response): 1.8 min on 16 vCPUs (AMD EPYC).", "pydefect, finite-size charge corrections, 26 runs: 1 to 4 s each on 4 vCPUs, summing to 66 s.", "Its runs, timed or not, include those on the perfect crystal, and the semilocal search for the defect's structures."]}}